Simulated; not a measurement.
{"formula": "CuRhAsO6", "space_group": "P-31c", "property": "magnetic moments under pressure", "method": {"name": "r²SCAN, from cells of slightly less and more volume with the shape and atoms relaxed, at 0 K", "program": "dft", "known_error": "In our tests of r²SCAN on three strongly magnetic metals, the net moment's fall with pressure was within 12% of the measured one in two of them, but three times too small in YFe₂, and in 29 crystals whose d ln m/d ln V was 1 or more, another meta-GGA found no magnetic order in half, and typically differed by a factor of two in the rest."}, "notes": ["The remaining notes are on the crystal's structure and ground state.", "r²SCAN binds monovalent Cu in oxides too weakly against divalent Cu and the metal, by about 0.1 eV for each Cu atom in our test against measurement. So it makes Cu₂O unstable against CuO and Cu, though the real one is stable.", "Without a U, r²SCAN can turn an insulating oxide or halide with moments into a metal.", "r²SCAN can give a metal moments that are too large, or that the real one lacks, and can choose the wrong order."], "caution": "Some of these results are doubtful; see the notes after them.", "values": {"log_moment_slope_with_log_volume": 0.03, "hydrostatic_bulk_modulus_GPa": 153}, "structure": {"cell": {"a": 4.926, "c": 8.56}, "sites": [["Cu", "2b", 0, 0, 0], ["Rh", "2c", "1/3", "2/3", 0.25], ["As", "2d", "2/3", "1/3", 0.25], ["O", "12i", 0.0177, 0.3601, 0.6312]], "relaxed_in": "r²SCAN", "starting_structure": "a calculated one from the Alexandria database"}, "ground_state": {"method": "r²SCAN", "program": "dft", "energy_above_hull_meV_per_atom": 101, "magnetic_order": "ferromagnetic"}, "notes_on_the_results": {"notes": ["With 2% less and more volume (steps of 0.02 in ln V), and the shape and atoms relaxed, in the same magnetic order, the pressure changes by +3.26 and −2.88 GPa, which is a bulk modulus of 153 GPa. Each 1% of volume changes a by 0.20% and c by 0.60%.", "The integral of the spin density's size, which is 0.35 μB per atom, changes by −0.07% when squeezed and by +0.07% when stretched, so d ln m/d ln V is 0.03. The net moment doesn't change.", "Its elastic constants give a hydrostatic bulk modulus of 144 GPa instead, so the modulus and any slopes are rough.", "The remaining notes are on the crystal's structure and ground state.", "The Cu and Rh ions lie on a symmetry axis and, by a rough count from the net moment, may have their d level partly filled, and no run started from a Jahn–Teller distortion that alternates from ion to ion. So r²SCAN could have missed a gap that needs such a distortion, or an order of the orbitals or charges.", "The ground state leaves out spin–orbit coupling, which is strong on Rh, and can change or remove the moments, and with them the order and any gap."]}, "run_times": {"this_property": ["r²SCAN relaxation in a fixed cell, 5 runs (18 atoms, 600 k-points, spin-polarised): from 21 s (1 step) to 57 s (3 steps) on 16 vCPUs, summing to 3.3 min."]}}